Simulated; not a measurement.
{"formula": "V6GeSb", "space_group": "Pm-3", "property": "optical response and colour of a metal", "method": {"name": "r²SCAN", "program": "dft", "known_error": "In our tests on 21 metals, its reflectance near 633 nm missed the measured one by 4 percentage points in the median, but by 19 to 28 in copper, TiN and AuAl₂, and in an earlier test by 38 in VN."}, "notes": ["The spectrum is that of independent particles, without local fields or spin–orbit coupling. The free electrons' damping isn't calculated, but taken as 0.1 eV. The transitions between bands are smeared by 0.1 eV, and their lifetimes, which would smooth peaks and dips, are left out.", "A reflectance is a flat surface's at normal incidence, and the colour is that of its mirror reflection in daylight. They and ε are means over polarisations. The film is free-standing and has that mean ε, and the sunlight is AM1.5G. The sphere is far smaller than the wavelength, and a value for a range is a mean over photon energy. The dip is the lowest clear local minimum from 390 to 750 nm, and its place is only rough.", "The lowest plasmon is taken as the first energy at which ε₁ rises through zero with an ε₂ under 2, or under 5 if that zero is sharp. The strongest peak of energy loss can lie far higher. Over 8 eV ε₁ often grazes zero, so the plasmon can be many eV wide, and another zero could have counted. Its energy hasn't been tested against measurement."], "structure": {"cell": {"a": 4.826}, "sites": [["V", "6f", 0.2405, 0, 0.5], ["Ge", "1a", 0, 0, 0], ["Sb", "1b", 0.5, 0.5, 0.5]], "relaxed_in": "r²SCAN", "starting_structure": "a calculated one, made by putting other elements into a structure from the Materials Project or the Crystallography Open Database and relaxing it with the learned potential PET-OMat"}, "values": {"unscreened_plasma_energy_of_free_electrons_eV": 2.87, "lowest_plasmon_eV": 20.1, "interband_onset_eV": null, "reflectance_percent": {"450 nm": 58, "550 nm": 60, "633 nm": 63, "650 nm": 63}, "permittivity_at_633_nm": {"ε1": -2.6, "ε2": 34}, "dip_in_reflectance": {"wavelength_nm": 440, "reflectance_percent": 57}, "interband_ε2": {"0.5 eV": 67, "0.75 eV": 48, "1 eV": 42, "1.25 eV": 47, "1.5 eV": 37, "2 eV": 31, "3 eV": 20, "5 eV": 8.1}, "plasmonic_quality_−ε1/ε2_at_633_nm": 0.08, "colour_CIELAB": {"L*": 82, "a*": 0, "b*": 2, "C*": 2}, "sunlight_absorbed_by_an_opaque_piece_percent": 38, "daylight_through_a_10_nm_film_percent": 15, "absorption_of_a_small_sphere_in_water_um2_per_um3": {"400 to 700 nm": 11, "700 to 1350 nm": 3.3}, "mean_interband_ε2_from_800_to_2500_nm": 46}, "ground_state": {"method": "r²SCAN", "program": "dft", "energy_above_hull_meV_per_atom": 16, "magnetic_order": "none"}, "notes_on_the_results": {"notes": ["The mean ε₁ first rises through zero at 0.60 eV, but with an ε₂ of 58 that is too damped to count as a plasmon. The lowest zero that is sharp, or has little loss, is the plasmon at 20.10 eV.", "Up to 8 eV, the mean ε₂ of the transitions between bands has a local peak of 8.8 at 6.0 eV. It is already over 1 at 0.3 eV, the lowest energy that is looked at, so no onset is given. A clear window, in which it stays under 1 just above the plasmon, is looked for only where the plasmon lies under 5 eV.", "The absorption of a small sphere of it in water has no strong, clear peak between 0.5 and 5 eV, but rises to 57 μm² per μm³ by 5 eV. The sphere's plasmon needs ε₁ near −3.5 and a small ε₂."]}, "run_times": {"this_property": ["r²SCAN single point with independent-particle optics (8 atoms, 9×9×9 k-mesh, 120 bands, k·p interpolation between the k-points): 46 s on 4 vCPUs (AMD EPYC)."]}}